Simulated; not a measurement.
{"material": "amorphous SiO₂/largely crystalline HfO₂ with an oxide layer of 50% La and 50% Pa", "family": "dipole layers between amorphous silica and largely crystalline hafnia", "design": {"dopant": "La", "codopant": "Pa", "share": 50}, "added_cations_1e14_per_cm2": {"La": 3.63, "Pa": 3.63}, "method": "Learned potentials made this structure. NEP89 quenched the two films, and PET-MAD relaxed them, and then, with every mass set to 25 u, melted the middle of the stack at 5000 K, held it at 3200 K for 4.5 ps, cooled it to 1400 K in 9 ps and then to 100 K, and relaxed it. r²SCAN at 500 eV (PAW, Γ point, dipole correction) then relaxed it for up to 12 steps, towards 0.12 eV/Å. Atoms tagged 0 stayed where the potentials put them, and those tagged 2 moved as one body. The undoped stacks' and crystalline oxides' values were calculated beforehand in the DFT code, with the same PAW files. A threshold shift is the vacuum step of a blank, which is the same stack with a layer of HfO₂, less this stack's.", "check_against_measurements": "This method missed its check: for six elements, differences between mean shifts were 0.32 V off, where 0.25 was allowed and predicting no change gives 0.44. That supports a large change's direction, and not its size. The other quantities are unchecked. No measured shift was compared for Pa.", "limits": "There is no silicon channel, gate metal or fixed charge, and the layer was put at the interface by hand. The potentials have no explicit long-range electrostatics. PET-MAD's energies favour large dipoles more than r²SCAN's do, so it probably exaggerates differences between layers. The slab's free faces can set its gap. The melt's height is fixed by an assumed volume for each oxide, which the added thickness mostly repeats.", "note": "This is one small glass. Its step scatters from glass to glass by 0.6 to 1.2 V, depending on the layer, so only the mean of many is a prediction. A state's shares are as the DFT code divides it among the atoms, and another division would give other shares.", "zero_of_the_shifts": "The blank only adds HfO₂ to HfO₂, which should shift nothing, yet its vacuum step lies 0.26 ± 0.05 V from that of the stack with no layer, for an unknown cause. So the zero of these shifts is unsure by about that much, and those from the blank were mostly more negative than the measured ones.", "threshold_shift_of_all_cells_V": {"mean": -0.387, "standard_error": 0.07, "cells": 128, "mean_from_the_stack_with_no_layer": -0.122}, "r2SCAN": {"vacuum_step_hafnia_less_silica_eV": -1.083, "slab_gap_eV": 2.996, "highest_filled_state_shares": {"O": 0.94, "Si": 0.0, "Hf": 0.04, "Pa": 0.01, "La": 0.01}, "lowest_empty_state_shares": {"O": 0.11, "Si": 0.0, "Hf": 0.01, "Pa": 0.88, "La": 0.0}, "threshold_shift_V": -0.92, "largest_force_left_eV_per_angstrom": 0.106, "dopants": {"La": {"effective_coordination_number": 5.3, "oxygen_bond_angstrom": 2.427, "share_of_its_oxygens_on_Si": 0.57, "share_of_its_oxygens_on_Hf": 0.48}, "Pa": {"effective_coordination_number": 5.74, "oxygen_bond_angstrom": 2.205, "share_of_its_oxygens_on_Si": 0.18, "share_of_its_oxygens_on_Hf": 0.68}}, "Si_O_Si_bridges": 42, "oxygens_on_one_Si": 12, "O_O_bonds": 0}, "structure_from_the_learned_potentials": {"cell_angstrom": [10.5, 10.5, 30.0], "elements": "O O Si O Si Si Si O O O O Si O O O O O O O Si O Si O Si O Si Si O O Si O Si O O O O O Si O O Si O Si Si O O Si O O O O Si Si O O O Si O Si O O O O O O O O Si O Si Si O Hf O O Hf O Hf O O Hf O Hf O O O O O Hf Hf O O Hf O O O O Hf O O Hf O O O O O O O Hf Hf O O O O Hf O Hf O Hf Hf O O Hf Hf Hf O O Hf O O Hf O Hf O O O O Hf O Hf O O O O O O O O O O O Pa Pa La O O La O O La O Pa Pa O O O O La", "tags": "011100011011011010010101011011011011110001000101111110110001100010011101221111111222212112211211212112111122122121222221122211212222211122112121111111111111111111111111", "positions_angstrom": [[1.367, 3.552, 9.055], [0.337, 7.235, 13.161], [6.84, 4.935, 9.612], [6.777, 4.755, 13.287], [2.68, 0.043, 7.26], [1.785, 3.06, 7.559], [7.221, 2.867, 5.944], [4.441, 0.739, 12.05], [6.773, 1.961, 12.599], [1.906, 1.447, 7.492], [6.533, 9.783, 11.486], [4.899, 9.693, 11.797], [5.672, 4.278, 8.647], [1.15, 9.21, 14.808], [4.859, 8.924, 13.24], [3.459, 10.0, 8.606], [3.08, 2.672, 13.241], [0.466, 3.497, 6.634], [2.461, 7.602, 8.586], [1.702, 3.518, 13.226], [6.526, 1.433, 5.543], [4.856, 7.435, 13.986], [8.234, 2.994, 7.296], [7.666, 10.351, 10.426], [9.153, 5.465, 6.566], [5.659, 5.094, 12.204], [0.302, 8.868, 13.439], [6.089, 9.77, 6.777], [9.127, 9.947, 10.968], [6.316, 1.174, 16.857], [8.081, 5.749, 8.885], [0.229, 10.145, 10.695], [7.726, 1.433, 10.282], [5.876, 3.805, 6.157], [1.185, 3.576, 11.676], [0.918, 9.571, 12.054], [4.881, 3.687, 11.767], [1.517, 2.618, 10.404], [10.291, 7.312, 7.879], [7.688, 7.738, 7.354], [4.943, 3.433, 7.468], [9.166, 2.701, 12.233], [8.811, 6.591, 7.687], [9.366, 3.856, 6.414], [3.839, 0.305, 6.112], [4.042, 8.788, 10.737], [5.399, 0.698, 6.509], [3.089, 2.253, 10.563], [9.582, 4.861, 13.921], [6.066, 5.808, 10.762], [4.728, 8.345, 17.238], [0.332, 5.948, 14.149], [9.526, 3.224, 13.719], [5.242, 8.067, 8.567], [7.573, 3.855, 10.546], [6.546, 6.802, 19.044], [3.756, 8.474, 9.138], [8.5, 3.417, 5.024], [6.584, 8.789, 7.944], [7.835, 1.053, 17.494], [0.148, 6.542, 15.631], [1.533, 9.385, 6.964], [3.312, 3.668, 7.257], [7.314, 9.8, 8.993], [6.278, 10.431, 15.735], [0.505, 9.265, 9.356], [5.182, 1.82, 7.699], [7.72, 2.555, 11.46], [5.863, 2.644, 16.32], [4.001, 2.328, 11.913], [1.046, 8.33, 8.142], [0.664, 1.21, 10.42], [8.408, 9.652, 23.441], [4.91, 0.588, 24.968], [7.946, 6.574, 16.985], [1.352, 0.146, 19.535], [1.358, 9.372, 21.254], [5.087, 5.423, 19.59], [8.367, 9.384, 21.255], [4.984, 9.377, 21.254], [10.075, 2.815, 20.884], [10.155, 5.52, 23.16], [1.403, 4.401, 23.445], [3.158, 0.264, 23.157], [3.156, 5.511, 23.15], [10.07, 9.321, 19.262], [10.158, 0.269, 23.149], [8.478, 6.848, 20.631], [3.609, 6.59, 16.844], [6.657, 6.987, 24.542], [1.405, 0.586, 24.97], [3.332, 6.541, 19.056], [4.827, 0.262, 19.716], [1.403, 3.028, 24.919], [4.747, 1.637, 21.189], [8.656, 4.143, 17.243], [4.902, 3.03, 24.923], [8.341, 5.51, 18.75], [3.155, 2.986, 22.963], [6.745, 9.358, 19.152], [6.711, 2.888, 20.923], [8.404, 5.84, 24.976], [3.127, 9.428, 19.4], [1.481, 4.163, 21.174], [1.362, 6.868, 20.699], [10.043, 1.414, 19.215], [10.156, 8.243, 22.962], [6.656, 8.241, 22.959], [6.715, 8.014, 20.768], [10.157, 6.99, 24.547], [4.907, 5.838, 24.964], [4.937, 6.89, 21.02], [10.158, 2.993, 22.962], [2.41, 5.009, 16.907], [3.158, 6.985, 24.538], [3.157, 8.237, 22.954], [10.158, 1.736, 24.543], [6.658, 0.268, 23.151], [6.658, 1.734, 24.547], [3.077, 2.723, 20.889], [8.453, 1.588, 21.152], [8.408, 0.586, 24.969], [1.407, 9.651, 23.441], [3.157, 1.734, 24.547], [10.126, 7.989, 20.79], [4.98, 4.19, 21.312], [8.406, 8.282, 24.915], [3.154, 7.971, 20.771], [4.906, 8.279, 24.912], [8.409, 3.028, 24.917], [4.906, 4.397, 23.444], [6.658, 5.516, 23.153], [8.407, 4.403, 23.447], [6.575, 1.35, 19.619], [6.762, 4.228, 19.355], [8.389, 4.051, 21.424], [1.409, 8.28, 24.913], [4.908, 9.651, 23.441], [4.944, 0.732, 17.671], [8.326, 0.294, 19.607], [1.409, 5.839, 24.971], [3.084, 1.423, 19.208], [6.652, 2.989, 22.966], [9.951, 4.304, 19.48], [1.132, 10.406, 17.43], [2.784, 1.795, 15.95], [10.233, 6.689, 18.581], [1.371, 3.181, 18.125], [6.171, 7.326, 14.965], [8.694, 9.132, 16.541], [1.678, 5.022, 13.845], [1.359, 5.222, 19.072], [6.751, 8.308, 16.991], [7.068, 4.673, 15.563], [5.05, 5.254, 17.279], [9.317, 9.411, 13.704], [7.633, 0.316, 13.888], [3.58, 7.418, 14.984], [8.602, 2.52, 14.837], [9.962, 2.3, 16.984], [1.336, 1.609, 21.03], [0.082, 8.342, 16.877], [3.47, 3.002, 17.294], [2.027, 7.892, 17.228], [4.701, 6.24, 12.902], [3.561, 3.973, 19.264], [0.553, 2.709, 14.074], [3.079, 9.926, 16.093]]}, "structure_after_r2SCAN": {"cell_angstrom": [10.5, 10.5, 30.0], "elements": "O O Si O Si Si Si O O O O Si O O O O O O O Si O Si O Si O Si Si O O Si O Si O O O O O Si O O Si O Si Si O O Si O O O O Si Si O O O Si O Si O O O O O O O O Si O Si Si O Hf O O Hf O Hf O O Hf O Hf O O O O O Hf Hf O O Hf O O O O Hf O O Hf O O O O O O O Hf Hf O O O O Hf O Hf O Hf Hf O O Hf Hf Hf O O Hf O O Hf O Hf O O O O Hf O Hf O O O O O O O O O O O Pa Pa La O O La O O La O Pa Pa O O O O La", "tags": "011100011011011010010101011011011011110001000101111110110001100010011101221111111222212112211211212112111122122121222221122211212222211122112121111111111111111111111111", "positions_angstrom": [[1.367, 3.552, 9.055], [0.26, 7.218, 13.01], [6.835, 4.947, 9.6], [6.669, 4.73, 13.199], [2.68, 0.043, 7.26], [1.785, 3.06, 7.559], [7.221, 2.867, 5.944], [4.394, 0.718, 12.072], [6.709, 1.983, 12.572], [1.906, 1.447, 7.492], [6.485, 9.778, 11.478], [4.855, 9.68, 11.796], [5.672, 4.278, 8.647], [1.057, 9.144, 14.736], [4.799, 8.878, 13.217], [3.459, 10.0, 8.606], [3.056, 2.708, 13.2], [0.466, 3.497, 6.634], [2.461, 7.602, 8.586], [1.66, 3.523, 13.172], [6.526, 1.433, 5.543], [4.724, 7.368, 13.906], [8.234, 2.994, 7.296], [7.615, 10.365, 10.423], [9.153, 5.465, 6.566], [5.564, 5.08, 12.114], [0.218, 8.836, 13.364], [6.089, 9.77, 6.777], [9.082, 9.982, 10.952], [6.185, 1.116, 16.704], [8.081, 5.749, 8.885], [0.181, 10.162, 10.669], [7.609, 1.442, 10.245], [5.876, 3.805, 6.157], [1.147, 3.571, 11.63], [0.862, 9.608, 12.04], [4.808, 3.679, 11.636], [1.476, 2.594, 10.38], [10.291, 7.312, 7.879], [7.688, 7.738, 7.354], [4.943, 3.433, 7.468], [9.129, 2.624, 12.161], [8.811, 6.591, 7.687], [9.366, 3.856, 6.414], [3.839, 0.305, 6.112], [4.007, 8.78, 10.734], [5.399, 0.698, 6.509], [3.028, 2.161, 10.551], [9.524, 4.834, 13.753], [6.032, 5.828, 10.714], [4.598, 8.279, 17.11], [0.248, 5.938, 14.012], [9.485, 3.199, 13.623], [5.242, 8.067, 8.567], [7.565, 3.875, 10.538], [6.424, 6.746, 18.874], [3.756, 8.474, 9.138], [8.5, 3.417, 5.024], [6.584, 8.789, 7.944], [7.696, 1.051, 17.344], [0.04, 6.53, 15.487], [1.533, 9.385, 6.964], [3.312, 3.668, 7.257], [7.314, 9.8, 8.993], [6.148, 10.331, 15.64], [0.505, 9.265, 9.356], [5.182, 1.82, 7.699], [7.661, 2.554, 11.424], [5.724, 2.563, 16.121], [3.964, 2.308, 11.877], [1.046, 8.33, 8.142], [0.584, 1.221, 10.369], [8.296, 9.572, 23.28], [4.798, 0.507, 24.808], [7.872, 6.511, 16.864], [1.231, 0.073, 19.399], [1.242, 9.295, 21.098], [4.978, 5.357, 19.456], [8.257, 9.312, 21.088], [4.865, 9.3, 21.094], [9.955, 2.734, 20.729], [10.043, 5.44, 22.999], [1.291, 4.32, 23.284], [3.046, 0.184, 22.996], [3.044, 5.431, 22.99], [9.98, 9.231, 19.111], [10.046, 0.189, 22.988], [8.353, 6.778, 20.488], [3.455, 6.538, 16.728], [6.545, 6.907, 24.381], [1.293, 0.506, 24.809], [3.238, 6.495, 18.933], [4.705, 0.198, 19.577], [1.291, 2.948, 24.758], [4.617, 1.56, 21.039], [8.562, 4.081, 17.11], [4.79, 2.949, 24.762], [8.251, 5.435, 18.619], [3.043, 2.905, 22.802], [6.613, 9.291, 18.995], [6.599, 2.816, 20.766], [8.292, 5.759, 24.815], [3.014, 9.368, 19.248], [1.36, 4.089, 21.019], [1.267, 6.792, 20.571], [9.93, 1.325, 19.07], [10.044, 8.162, 22.802], [6.544, 8.161, 22.798], [6.604, 7.945, 20.62], [10.045, 6.91, 24.387], [4.794, 5.758, 24.804], [4.842, 6.812, 20.887], [10.046, 2.913, 22.801], [2.242, 4.97, 16.852], [3.045, 6.904, 24.377], [3.044, 8.157, 22.793], [10.046, 1.656, 24.382], [6.546, 0.188, 22.991], [6.545, 1.654, 24.386], [2.953, 2.641, 20.743], [8.34, 1.51, 20.986], [8.296, 0.506, 24.808], [1.294, 9.571, 23.28], [3.045, 1.654, 24.386], [10.018, 7.899, 20.638], [4.868, 4.115, 21.152], [8.294, 8.201, 24.754], [3.055, 7.904, 20.615], [4.794, 8.199, 24.752], [8.296, 2.948, 24.756], [4.794, 4.316, 23.283], [6.545, 5.436, 22.992], [8.295, 4.323, 23.286], [6.456, 1.272, 19.487], [6.652, 4.168, 19.203], [8.277, 3.977, 21.253], [1.297, 8.2, 24.753], [4.796, 9.57, 23.28], [4.81, 0.729, 17.535], [8.202, 0.216, 19.444], [1.297, 5.758, 24.81], [2.967, 1.363, 19.052], [6.54, 2.909, 22.805], [9.849, 4.215, 19.321], [1.001, 10.33, 17.294], [2.639, 1.767, 15.879], [10.128, 6.614, 18.478], [1.299, 3.114, 18.04], [6.006, 7.19, 14.911], [8.555, 9.102, 16.573], [1.618, 5.031, 13.774], [1.251, 5.164, 18.966], [6.625, 8.192, 16.895], [6.944, 4.584, 15.457], [4.878, 5.146, 17.122], [9.226, 9.346, 13.666], [7.558, 0.295, 13.832], [3.416, 7.363, 14.862], [8.552, 2.502, 14.742], [9.884, 2.262, 16.871], [1.219, 1.525, 20.887], [-0.059, 8.285, 16.782], [3.386, 2.946, 17.201], [1.883, 7.831, 17.124], [4.568, 6.199, 12.798], [3.432, 3.928, 19.144], [0.51, 2.698, 14.009], [2.967, 9.864, 16.02]]}, "run_times": ["melt and quench of 2 cells with the learned potential PET-MAD, 64 runs (168 atoms): 1,933 to 6,230 s each on 4 vCPUs (AMD EPYC, Intel Xeon).", "r²SCAN relaxation, 128 runs (168 atoms): 371 to 2,107 s each on 16 vCPUs (AMD EPYC, Intel Xeon).", "HSE06 single point, 4 runs (168 atoms): 621 to 896 s each on 16 vCPUs (AMD EPYC, Intel Xeon)."]}